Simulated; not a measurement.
{"formula": "FeNF2", "space_group": "C2/m", "property": "surface energy and band edges", "of": {"face": "(4 0 1)", "termination": "F, with Fe at 1.31 Å beneath it as cut"}, "method": {"name": "r²SCAN+U+rVV10 (U = 2.5 eV on Fe) on a slab, with HSE06 for the band edges that are marked so", "program": "dft", "known_error": "Magnets with a gap are untested, and on ten faces of other crystals ionisation energies were on average 0.8 eV too low in r²SCAN and 0.4 eV off in HSE06, and up to 1.7 and 1.1 too low. No slab in those tests had a U."}, "notes": ["The slab was started in the crystal's magnetic order, and no other was tried at the face.", "The band edges are the crystal's own, and leave out the face's states in the gap.", "Layers, chains or molecules can stay where the learned potential left them, with forces under the limit, so the outer atoms' moves are unsure.", "The moments are sizes, for each element's outermost atoms, however deep those lie. Each is within a sphere whose radius is about 0.4 of its atom's shortest bond, so a change in that bond at the face changes the value by that alone.", "The cut isn't flat, but goes round some atoms.", "The cut breaks 4.5 Fe–F (2.01 Å) bonds per nm², for the two new faces together.", "The slab is bare and stoichiometric. A learned potential (PET-OMat) chose its cut and starting positions, from which r²SCAN+U+rVV10 relaxed it, with its middle held. A reconstruction may have been missed.", "The remaining notes are on the crystal's structure and ground state.", "In our tests on five chlorides and bromides, the gap in r²SCAN with a U was up to 1.5 eV too narrow. We have tested no fluoride, whose gap may be several eV too narrow.", "r²SCAN+U+rVV10 can choose the wrong magnetic order, or give one to a crystal that really has none."], "caution": "Some of these results are doubtful; see the notes after them.", "values": {"surface_energy_J_per_m2": 0.18, "ionisation_energy_eV": 6.57, "electron_affinity_eV": 3.22, "ionisation_energy_hse06_eV": 6.85, "electron_affinity_hse06_eV": 2.82, "gap_at_face_eV": 2.25, "filled_surface_states_above_valence_top_eV": 0.36, "empty_surface_states_below_conduction_bottom_eV": 0.74, "tensile_surface_stress_averaged_over_directions_N_per_m": 0.5, "outer_atoms_move_out_from_slab_middle_A": {"F": -0.5}, "moment_within_spheres_of_topmost_atoms_μB": {"Fe": 3.41}, "their_moment_within_spheres_in_the_crystal_μB": {"Fe": 3.45}}, "structure": {"cell": {"a": 14.122, "b": 3.335, "c": 5.456, "beta": 91.78}, "sites": [["Fe", "4i", 0.2478, 0, 0.2506], ["N", "4i", 0.0101, 0, 0.0976], ["F", "4i", 0.1842, 0, 0.5742], ["F", "4i", 0.3163, 0, 0.9323]], "relaxed_in": "r²SCAN+U+rVV10 (U = 2.5 eV on Fe)", "starting_structure": "a calculated one from the Alexandria database", "slab": {"atoms": 48, "thickness_A": 17.5, "surface_cell": {"a": 3.34, "b": 13.28, "gamma": 82.8}}}, "ground_state": {"method": "r²SCAN+U+rVV10", "program": "dft", "energy_above_hull_meV_per_atom": 99, "magnetic_order": "ferromagnetic", "kind_of_order_is_decided_in_this_method": false}, "notes_on_the_results": {"notes": ["Those differ slightly, which adds to the error of any difference between the runs, and can by itself fail a check.", "Relaxing moves N atoms by up to 2.7 Å, so the values are of a face that has rearranged, and may no longer end as it was cut.", "In HSE06 the crystal and the slab may have their open shells in different states, so its band edges are less sure.", "In the slab's middle, the orbitals that have a U started from the crystal's own filling. Near its faces they went on from a thinner slab's, which had started from that too. The free atoms were slightly shaken. Some or all of the outer Fe ions ended in another filling than the crystal's. The outer ions' other fillings weren't searched, and one may lie lower.", "The remaining notes are on the crystal's structure and ground state.", "The crystal's relaxation moved far from the starting structure.", "The crystal's relaxation began in space group P-1 with 8 atoms in the primitive cell, and ended within 0.03 Å of the higher symmetry of space group C2/m.", "The magnetic order is undecided, since the lowest states are too close to rank with confidence."]}, "run_times": {"this_property": ["The learned potential PET-OMat, first guess at the structure, which DFT may not use (8 atoms): 15 s on 4 vCPUs (AMD EPYC).", "The learned potential PET-OMat, screening and relaxations of candidate slabs, 3 runs (at most 96 atoms): from 1.7 min (1 face) to 3.1 min (15 faces) on 16 vCPUs (Intel Xeon), summing to 7.0 min.", "r²SCAN+U+rVV10 single point, 10 runs (spin-polarised): from 5 s (8 atoms, 108 k-points) to 81 s (48 atoms, 12 k-points, cell with vacuum) on 16 vCPUs, summing to 6.5 min.", "r²SCAN+U+rVV10 single point, 3 runs (spin-polarised): from 12 s (8 atoms, 96 k-points) to 47 s (16 atoms, 12 k-points, cell with vacuum) on 4 vCPUs (Intel Xeon), summing to 72 s.", "r²SCAN+U+rVV10 relaxation in a fixed cell, 7 runs (spin-polarised): from 18 s (8 atoms, 108 k-points, 9 steps) to 4.8 min (48 atoms, 10 k-points, cell with vacuum, 9 steps) on 16 vCPUs, summing to 12 min.", "r²SCAN+U+rVV10 single point with band energies, 3 runs (spin-polarised, cell with vacuum): from 84 s (24 atoms, 24 k-points, bands at 53 k-points) to 3.9 min (48 atoms, 12 k-points, bands at 29 k-points) on 16 vCPUs (Intel Xeon), summing to 7.9 min.", "r²SCAN+U+rVV10 single point with band energies, 2 runs (8 atoms, bands at 1 k-point, spin-polarised): 9 s (54 k-points) and 9 s (48 k-points) on 4 vCPUs (Intel Xeon).", "HSE06 single point with band energies (8 atoms, 54 k-points, bands at 4 k-points, spin-polarised): 39 s on 16 vCPUs (Intel Xeon).", "HSE06 single point with band energies (8 atoms, 54 k-points, bands at 1 k-point, spin-polarised): 24 s on 16 vCPUs (AMD EPYC).", "HSE06 single point, 3 runs (spin-polarised, cell with vacuum): from 12 min (16 atoms, 12 k-points) to 49 min (32 atoms, 4 k-points) on 16 vCPUs, summing to 75 min.", "r²SCAN+U+rVV10 relaxation in a fixed cell, 2 runs (32 atoms, 10 k-points, spin-polarised, cell with vacuum): 56 min (48 steps) and 69 min (42 steps) on 16 vCPUs.", "HSE06 single point, with its SCF unconverged (32 atoms, 4 k-points, spin-polarised, cell with vacuum): 3.5 min on 16 vCPUs (Intel Xeon).", "Together these used 64 vCPU-hours.", "These runs were for 3 cuts of its faces together."]}}